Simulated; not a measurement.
{"formula": "SbAsTe3", "space_group": "C2/m", "property": "refractive index and optical absorption", "method": {"name": "r²SCAN+rVV10 by independent particles, moved to HSE06's gap, without excitons, local fields, phonons or spin–orbit coupling", "program": "dft", "known_error": "In our tests on 54 crystals with direct gaps over 1.2 eV, it missed the refractive index measured below the gap by 3% on average, while Abbe numbers were about a quarter too high, and absorption near the edge was often only half the measured."}, "notes": ["Local fields would lower the index and the absorption most for light polarised perpendicular to its chains. If p, d or f levels of Sb and Te form a band edge, spin–orbit coupling mixes them, which can shrink the spread between polarisations.", "Coordinates of k are in the reciprocal axes of the conventional cell.", "The remaining notes are on the crystal's structure and ground state.", "The ground state's two gaps alone don't show whether spin–orbit coupling has inverted the bands.", "Without spin–orbit coupling, a narrow gap in r²SCAN+rVV10 of a compound of Sb, Te, Hg or Tl can be too wide as well as too narrow.", "With spin–orbit coupling a gap in r²SCAN+rVV10 is usually too narrow, unless the bands are inverted, so it needn't be nearer the real one than the gap without."], "caution": "Some of these results are doubtful; see the notes after them.", "structure": {"cell": {"a": 14.746, "b": 4.151, "c": 10.344, "beta": 96.66}, "sites": [["Sb", "4i", 0.1984, 0, 0.1413], ["As", "4i", 0.3795, 0, 0.5556], ["Te", "4i", 0.0323, 0, 0.3021], ["Te", "4i", 0.2201, 0, 0.6518], ["Te", "4i", 0.381, 0, 0.0456]], "relaxed_in": "r²SCAN+rVV10", "starting_structure": "a calculated one, made by putting other elements into a structure from the Materials Project or the Crystallography Open Database and relaxing it with the learned potential PET-OMat"}, "values": {"refractive_index_at_long_wavelengths": 5.7, "electronic_permittivity": 32.5, "refractive_index_at_589_nm": 5.28, "refractive_index_at_589_nm_by_polarisation": {"along b": 4.42, "at 5° from c": 5.54, "nearly perpendicular to the bc plane": 6.08}, "birefringence_at_long_wavelengths": 1.462, "birefringence_at_589_nm": 1.66, "abbe_number": null, "onset_of_direct_absorption_at_1_per_μm_eV": 0.65, "onset_above_band_gap_eV": 0.16, "onset_of_direct_absorption_at_10_per_μm_eV": 1.0, "direct_absorption_at_589_nm_per_μm": 84, "efficiency_of_an_ideal_solar_cell_0.5_μm_thick_by_direct_absorption_percent": 13.1}, "ground_state": {"method": "r²SCAN+rVV10", "program": "dft", "energy_above_hull_meV_per_atom": 16, "magnetic_order": "none"}, "notes_on_the_results": {"notes": ["Every transition is moved up by 0.21 eV, which makes the least direct gap 0.64 eV, as in HSE06. The band gap in HSE06 is 0.49 eV, and without phonons nothing is absorbed between the two.", "The transition across r²SCAN+rVV10's least direct gap, at a point near k = (0.05, 0, 0.29), is allowed: its Kane energy 2|p|²/m is 1.72 eV, as a mean over polarisations.", "Some polarisation reaches 1 per μm at 0.64 eV, and at 0.77 eV all of them do, a spread of 0.13 eV. The first polarisation lies at 23° from c and the last at 16° from a, 89° apart.", "Up to 8 eV, the mean ε₂, smoothed, has a peak of 40 at 2.1 eV.", "Light of 589 nm lies above the direct gap, so the index there is the real part of a complex one, which we haven't tested and which can change fast with the wavelength. The mean index doesn't rise from 656 nm to 486, where it is 5.47 and 3.81, so it has no Abbe number.", "Sunlight (AM1.5G) offers 66.8 mA/cm² above the band gap of 0.49 eV, of which a film 500 nm thick on a mirror, with no reflection at its front, absorbs 61.0 by direct transitions. With only the radiative loss of a perfect absorber with that gap, a film's efficiency would be 13.1%.", "Spin–orbit coupling, which is left out, narrows the least direct gap by 0.20 eV, and may move the onsets by as much. A solar cell's efficiency could be far from this one.", "Spin–orbit coupling may invert these bands, which would make this spectrum's edge false.", "The onsets share the error of HSE06's gap. In our tests on 27 semiconductors to which it gave under 1 eV, HSE06 missed the measured gap by 0.2 eV on average.", "The remaining notes are on the crystal's structure and ground state.", "Another structure of this formula, one from Alexandria in space group Pnma, lies 6 meV per atom below the crystal."]}, "run_times": {"this_property": ["HSE06 single point with band energies, 4 runs (10 atoms, 60 k-points): from 37 s (bands at 14 k-points) to 87 s (bands at 15 k-points) on 16 vCPUs, summing to 3.6 min.", "r²SCAN+rVV10 single point with independent-particle optics, 2 runs (10 atoms, 108 k-points): 42 s (1 k-point for the optics, 14 empty bands) and 12 min (55 empty bands) on 4 vCPUs (AMD EPYC).", "Together these used 1.8 vCPU-hours."]}}